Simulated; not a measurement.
{"formula": "TiCu2Al3", "space_group": "Cmmm", "property": "orbital make-up of the electronic states", "method": {"name": "r²SCAN, with Löwdin's projections of the states", "program": "our DFT code", "known_error": "In our tests on 61 crystals, our DFT code and VASP agreed within 0.05 eV on a centre and 1 point on a share nine times in ten, but another choice of orbitals often changes a share by 10 to 60% of itself, and typically moves a centre by 0.1 eV, or by 0.3 for an early metal's d and 0.7 for a metal's p."}, "notes": ["Our DFT code projects the states on free atoms' orbitals, made orthogonal by Löwdin's method, and our own script averages over energy, so counts and shares are approximate.", "A shell's centre is the mean energy of the middle 80% of its filled states, over all its element's atoms, and its marks are the means around their 10% and 90% points. Its count includes its share of the bonds, so a formally empty shell has one too.", "Energies are from the Fermi level, and states are counted down to −12 eV, or −17 for Ti 3d and Al 3p. A shell may have gaps between its marks, so its centre is a mean and needn't be a level. Weight in a distant band can pull a mark far out, and the centre too.", "Densities of states are of both spins, and are converged to about 5%, except beside narrow peaks and in dips. Those at the Fermi level are averaged over about 0.1 eV, so beside a steep edge they take in its tail.", "The rest of the states lies in shells that aren't named, such as most elements' outer s, or in no orbital, as between the atoms. Most metals' empty p shells aren't projected on, so their neighbours' counts and shares take in part of that weight."], "structure": {"cell": {"a": 3.857, "b": 11.593, "c": 3.772}, "sites": [["Ti", "2a", 0, 0, 0], ["Cu", "4i", 0, 0.3232, 0], ["Al", "2c", 0.5, 0, 0.5], ["Al", "4j", 0, 0.1689, 0.5]], "relaxed_in": "r²SCAN", "starting_structure": "a calculated one from the Alexandria database"}, "values": {"filled_shells": {"Ti 3d": {"electrons_per_atom": 3.2, "centre_eV": -1.62, "lower_mark_eV": -4.7, "upper_mark_eV": -0.2}, "Cu 3d": {"electrons_per_atom": 9.7, "centre_eV": -3.67, "lower_mark_eV": -4.7, "upper_mark_eV": -2.6}, "Al 3p": {"electrons_per_atom": 2.4, "centre_eV": -3.8, "lower_mark_eV": -7.8, "upper_mark_eV": -0.8}}, "states_at_the_fermi_level_per_eV_per_atom": 0.48, "mean_states_per_eV_per_atom_in_ranges_from_the_fermi_level": {"−1.5 to 0 eV": 0.5, "−0.3 to 0 eV": 0.46, "0 to 0.3 eV": 0.44, "0 to 1.5 eV": 0.36}, "shares_at_the_fermi_level_percent": {"Ti 3d": 53, "Al 3p": 27, "Cu 3d": 10, "the rest": 11}, "states_at_the_fermi_level_per_eV_per_atom_of_its_element": {"Ti 3d": 1.51, "Cu 3d": 0.14, "Al 3p": 0.26}}, "ground_state": {"method": "r²SCAN", "program": "our DFT code", "energy_above_hull_meV_per_atom": 71, "magnetic_order": "none"}, "notes_on_the_results": {"notes": ["Within 1.5 eV of the Fermi level the density of states, per eV and atom and averaged over about 0.1 eV, is highest (0.64) at −1.05 eV. Within 1.5 eV of the Fermi level it is lowest (0.29) at +1.40 eV."]}, "run_times": {"this_property": ["Our DFT code, r²SCAN single point with density of states (6 atoms, 10×10×10 k-mesh, 5,508-point k-mesh for the density of states): 15 s on 16 vCPUs (AMD EPYC)."]}}